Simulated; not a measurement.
{"formula": "TlMnFe2Br8", "space_group": "Cm", "property": "band gap", "method": {"name": "HSE06, without phonons or spin–orbit coupling, but for the values that name the coupling", "program": "dft", "known_error": "In our tests on 44 magnetic insulators of 3d metals, HSE06 missed the measured gap, mostly an edge of absorption, by 0.7 eV on average, and was usually too wide."}, "notes": ["The least direct gap is taken within one spin.", "HSE06's band edges were sought on its k-mesh, at points where the ground state's bands lie at or near their edges, and where its own levels pointed to a narrower gap. So a place that symmetry doesn't fix is usually taken from those bands, and is only rough.", "That is with the moments along c, and is only an estimate, since a magnet's band edges may be other states in the two methods.", "Coordinates of k are in the reciprocal axes of the conventional cell.", "The remaining notes are on the crystal's structure and ground state.", "r²SCAN+U+rVV10 can choose the wrong magnetic order, or give one to a crystal that really has none.", "With a U, an order of the d orbitals can distort a crystal far more than it really does."], "caution": "The crystal's structure or ground state is in some doubt; see the notes after the results.", "values": {"band_gap_eV": 1.64, "gap_type": "indirect, but nearly direct", "valence_top_at": "near k = (0, 0.55, 0.5)", "conduction_bottom_at": "zone-boundary point k = (1, 0, 0)", "least_direct_gap_eV": 1.66, "least_direct_gap_at": "near k = (0, 0.67, 0.5)", "band_gap_with_spin_orbit_eV": 1.64, "sizes_of_the_largest_moments_within_atomic_spheres_μB": {"Mn": 4.47, "Fe": 3.9, "Br": 0.16}}, "structure": {"cell": {"a": 10.642, "b": 7.517, "c": 9.395, "beta": 97.65}, "sites": [["Tl", "2a", 0, 0, 0], ["Mn", "2a", 0.0115, 0, 0.4745], ["Fe", "2a", 0.4108, 0, 0.7018], ["Fe", "2a", 0.6472, 0, 0.2669], ["Br", "2a", 0.2651, 0, 0.4884], ["Br", "2a", 0.327, 0, 0.9172], ["Br", "2a", 0.7047, 0, 0.029], ["Br", "2a", 0.7731, 0, 0.503], ["Br", "4b", 0.0452, 0.2471, 0.6963], ["Br", "4b", 0.49, 0.251, 0.2763]], "relaxed_in": "r²SCAN+U+rVV10 (U = 1.7 eV on Mn and 2.5 eV on Fe)", "starting_structure": "a calculated one from the Alexandria database"}, "ground_state": {"method": "r²SCAN+U+rVV10", "program": "dft", "energy_above_hull_meV_per_atom": 71, "band_gap_eV": 1.08, "band_gap_with_spin_orbit_eV": 1.08, "magnetic_order": "ferrimagnetic", "kind_of_order_is_decided_in_this_method": false}, "notes_on_the_results": {"notes": ["Both edges belong to the minority spin.", "Spin–orbit coupling doesn't change the gap in r²SCAN+U+rVV10 on this structure, and so is taken not to change HSE06's.", "The remaining notes are on the crystal's structure and ground state.", "The crystal's relaxation began in space group C2/m with 12 atoms in the primitive cell, and didn't keep that symmetry.", "The magnetic order is undecided, since the lowest states are too close to rank with confidence."]}, "run_times": {"this_property": ["HSE06 single point with band energies (12 atoms, 24 k-points, bands at 5 k-points, spin-polarised): 4.4 min on 16 vCPUs (Intel Xeon)."]}}